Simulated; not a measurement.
{"material": "amorphous SiO₂/largely crystalline HfO₂ with an oxide layer of 75% Tl and 25% La", "family": "dipole layers between amorphous silica and largely crystalline hafnia", "design": {"dopant": "Tl", "codopant": "La", "share": 25}, "added_cations_1e14_per_cm2": {"La": 1.81, "Tl": 5.44}, "method": "Learned potentials made this structure. NEP89 quenched the two films, and PET-MAD relaxed them, and then, with every mass set to 25 u, melted the middle of the stack at 5000 K, held it at 3200 K for 4.5 ps, cooled it to 1400 K in 9 ps and then to 100 K, and relaxed it. r²SCAN at 500 eV (PAW, Γ point, dipole correction) then relaxed it for up to 12 steps, towards 0.12 eV/Å. Atoms tagged 0 stayed where the potentials put them, and those tagged 2 moved as one body. The undoped stacks' and crystalline oxides' values were calculated beforehand in the DFT code, with the same PAW files. A threshold shift is the vacuum step of a blank, which is the same stack with a layer of HfO₂, less this stack's.", "check_against_measurements": "This method missed its check: for six elements, differences between mean shifts were 0.32 V off, where 0.25 was allowed and predicting no change gives 0.44. That supports a large change's direction, and not its size. The other quantities are unchecked. No measured shift was compared for Tl.", "limits": "There is no silicon channel, gate metal or fixed charge, and the layer was put at the interface by hand. The potentials have no explicit long-range electrostatics. PET-MAD's energies favour large dipoles more than r²SCAN's do, so it probably exaggerates differences between layers. The slab's free faces can set its gap. The melt's height is fixed by an assumed volume for each oxide, which the added thickness mostly repeats.", "note": "This is one small glass. Its step scatters from glass to glass by 0.6 to 1.2 V, depending on the layer, so only the mean of many is a prediction. A state's shares are as the DFT code divides it among the atoms, and another division would give other shares.", "zero_of_the_shifts": "The blank only adds HfO₂ to HfO₂, which should shift nothing, yet its vacuum step lies 0.26 ± 0.05 V from that of the stack with no layer, for an unknown cause. So the zero of these shifts is unsure by about that much, and those from the blank were mostly more negative than the measured ones.", "threshold_shift_of_all_cells_V": {"mean": -1.09, "standard_error": 0.087, "cells": 125, "mean_from_the_stack_with_no_layer": -0.82}, "r2SCAN": {"vacuum_step_hafnia_less_silica_eV": -0.57, "slab_gap_eV": 2.625, "highest_filled_state_shares": {"O": 0.55, "Si": 0.01, "Hf": 0.04, "La": 0.01, "Tl": 0.39}, "lowest_empty_state_shares": {"O": 0.32, "Si": 0.01, "Hf": 0.03, "La": 0.04, "Tl": 0.6}, "threshold_shift_V": -0.989, "largest_force_left_eV_per_angstrom": 0.112, "dopants": {"La": {"effective_coordination_number": 5.51, "oxygen_bond_angstrom": 2.469, "share_of_its_oxygens_on_Si": 0.62, "share_of_its_oxygens_on_Hf": 0.46}, "Tl": {"effective_coordination_number": 3.3, "oxygen_bond_angstrom": 2.597, "share_of_its_oxygens_on_Si": 0.32, "share_of_its_oxygens_on_Hf": 0.74}}, "Si_O_Si_bridges": 45, "oxygens_on_one_Si": 6, "O_O_bonds": 0}, "structure_from_the_learned_potentials": {"cell_angstrom": [10.5, 10.5, 29.0], "elements": "O O Si O O O O Si Si O O Si O O O Si O O Si Si Si O O Si O O O Si O O Si Si O O O O O Si Si O O O Si Si O O Si O O Si O O O O O O O O O Si O Si Si O O O O Si Si O O Si O Hf O Hf O Hf Hf O O Hf Hf O O O O Hf O O O O O O O Hf O Hf O Hf O Hf O O Hf O O Hf O O O Hf O Hf O O O O O Hf O O O Hf O O O O Hf Hf O Hf Hf Hf O O O Hf O O O O O Hf O La O Tl Tl La O Tl Tl O Tl O Tl O", "tags": "01110100010100111001001000001100110001001010111011101010000110101111011111221112112122221122211211111212211122222222111112111212122112122221122211111111111111", "positions_angstrom": [[2.293, 9.936, 7.134], [7.933, 0.473, 9.648], [6.775, 7.943, 13.859], [2.713, 6.102, 10.33], [10.026, 10.475, 7.34], [9.603, 6.295, 12.136], [7.614, 9.796, 6.031], [3.198, 8.731, 6.54], [0.568, 2.601, 8.608], [3.604, 4.126, 13.89], [9.346, 1.275, 5.243], [5.344, 8.759, 11.169], [1.461, 1.271, 8.615], [9.196, 4.045, 5.374], [5.734, 3.682, 12.45], [6.784, 6.378, 9.647], [8.137, 8.712, 14.276], [6.15, 9.936, 8.187], [1.002, 10.329, 8.034], [7.134, 3.88, 11.683], [3.392, 6.002, 7.416], [3.493, 7.612, 7.693], [9.546, 5.681, 14.689], [0.441, 7.893, 5.74], [5.853, 1.203, 6.225], [0.282, 7.858, 7.382], [1.754, 5.787, 7.483], [6.083, 5.442, 6.682], [6.852, 4.98, 10.505], [5.486, 10.314, 10.565], [0.398, 6.431, 8.192], [9.341, 2.633, 6.164], [8.281, 4.201, 12.792], [3.526, 3.803, 11.077], [2.081, 8.043, 5.468], [0.166, 2.857, 7.066], [4.703, 9.292, 6.058], [2.892, 4.571, 9.763], [6.062, 10.117, 6.57], [10.09, 9.16, 5.159], [8.275, 6.976, 9.793], [6.029, 2.026, 8.686], [3.068, 6.953, 11.718], [9.2, 10.286, 5.934], [0.795, 9.58, 9.485], [1.538, 3.754, 9.314], [0.24, 9.872, 10.991], [9.614, 5.577, 7.596], [9.913, 0.77, 11.218], [4.273, 4.393, 12.454], [9.693, 2.594, 9.454], [6.267, 6.156, 8.125], [1.892, 7.111, 12.764], [4.55, 5.86, 6.215], [1.255, 9.82, 12.213], [10.116, 6.56, 5.228], [7.469, 5.895, 5.909], [5.995, 3.833, 6.686], [8.076, 2.392, 7.143], [6.349, 0.513, 9.345], [6.123, 8.764, 12.573], [9.087, 5.544, 6.02], [8.82, 1.604, 10.376], [3.85, 4.76, 8.386], [9.699, 8.633, 11.276], [3.758, 8.433, 11.38], [5.849, 7.557, 10.219], [9.564, 7.113, 10.737], [6.465, 2.39, 7.168], [7.685, 2.463, 11.136], [0.272, 6.619, 9.77], [8.668, 5.671, 13.342], [4.798, 2.142, 18.341], [8.261, 0.708, 19.625], [4.66, 0.516, 21.832], [8.152, 1.777, 23.411], [9.828, 7.838, 16.477], [2.981, 3.106, 18.332], [0.039, 6.012, 16.543], [6.398, 2.928, 23.84], [2.912, 4.511, 20.035], [8.29, 5.986, 19.614], [9.898, 4.363, 22.308], [4.319, 7.288, 17.908], [4.659, 5.765, 21.826], [9.905, 0.487, 23.785], [1.148, 0.521, 21.827], [4.654, 7.025, 23.408], [8.908, 5.122, 17.824], [7.946, 7.702, 18.713], [9.908, 8.178, 23.838], [8.155, 8.493, 22.024], [4.657, 8.492, 22.019], [6.404, 10.364, 20.041], [9.91, 4.579, 20.174], [4.653, 1.777, 23.411], [7.918, 2.455, 18.661], [2.809, 8.53, 18.547], [9.907, 1.865, 20.054], [4.434, 5.828, 19.395], [2.9, 1.801, 19.97], [1.15, 1.778, 23.41], [1.179, 7.336, 18.079], [1.149, 3.245, 22.018], [1.151, 7.028, 23.404], [2.842, 9.767, 20.192], [2.604, 2.15, 16.412], [0.901, 1.105, 16.552], [6.408, 0.487, 23.782], [4.652, 3.239, 22.016], [2.901, 5.736, 23.77], [9.905, 9.615, 22.311], [8.148, 5.771, 21.827], [2.9, 4.358, 22.306], [8.149, 3.244, 22.02], [1.143, 5.768, 21.824], [1.702, 6.204, 15.496], [1.01, 4.717, 18.002], [2.875, 7.079, 20.0], [9.794, 8.588, 18.398], [1.1, 2.194, 18.4], [2.902, 8.175, 23.836], [4.088, 4.728, 17.693], [4.53, 0.595, 19.608], [6.353, 5.271, 19.817], [6.403, 5.736, 23.784], [10.02, 7.119, 19.924], [6.402, 8.177, 23.841], [1.142, 5.932, 19.695], [6.408, 9.611, 22.314], [8.16, 0.52, 21.829], [1.105, 0.732, 19.812], [9.81, 3.274, 18.468], [6.401, 4.362, 22.31], [9.939, 9.82, 20.178], [9.9, 2.929, 23.838], [2.902, 0.486, 23.778], [8.154, 7.025, 23.412], [2.901, 2.927, 23.836], [4.078, 10.022, 17.967], [8.787, 10.308, 17.914], [1.154, 8.495, 22.014], [9.898, 5.737, 23.78], [2.905, 9.611, 22.311], [5.584, 7.618, 14.924], [0.196, 8.373, 13.982], [0.55, 10.373, 15.064], [6.62, 3.565, 17.029], [6.412, 8.817, 17.15], [3.952, 6.005, 15.565], [4.317, 6.032, 12.335], [1.16, 3.817, 13.907], [8.238, 0.533, 15.271], [1.152, 10.041, 18.053], [3.15, 0.615, 12.486], [7.261, 6.452, 13.336], [4.627, 0.95, 15.912], [9.975, 2.474, 16.515]]}, "structure_after_r2SCAN": {"cell_angstrom": [10.5, 10.5, 29.0], "elements": "O O Si O O O O Si Si O O Si O O O Si O O Si Si Si O O Si O O O Si O O Si Si O O O O O Si Si O O O Si Si O O Si O O Si O O O O O O O O O Si O Si Si O O O O Si Si O O Si O Hf O Hf O Hf Hf O O Hf Hf O O O O Hf O O O O O O O Hf O Hf O Hf O Hf O O Hf O O Hf O O O Hf O Hf O O O O O Hf O O O Hf O O O O Hf Hf O Hf Hf Hf O O O Hf O O O O O Hf O La O Tl Tl La O Tl Tl O Tl O Tl O", "tags": "01110100010100111001001000001100110001001010111011101010000110101111011111221112112122221122211211111212211122222222111112111212122112122221122211111111111111", "positions_angstrom": [[2.293, 9.936, 7.134], [7.935, 0.459, 9.623], [6.784, 7.97, 13.738], [2.718, 6.105, 10.252], [10.026, 10.475, 7.34], [9.58, 6.291, 12.063], [7.614, 9.796, 6.031], [3.198, 8.731, 6.54], [0.568, 2.601, 8.608], [3.635, 4.13, 13.83], [9.346, 1.275, 5.243], [5.316, 8.781, 11.111], [1.461, 1.271, 8.615], [9.196, 4.045, 5.374], [5.726, 3.668, 12.36], [6.801, 6.398, 9.632], [8.163, 8.718, 14.102], [6.15, 9.936, 8.187], [1.002, 10.329, 8.034], [7.135, 3.874, 11.621], [3.392, 6.002, 7.416], [3.493, 7.612, 7.693], [9.482, 5.724, 14.592], [0.441, 7.893, 5.74], [5.853, 1.203, 6.225], [0.282, 7.858, 7.382], [1.754, 5.787, 7.483], [6.083, 5.442, 6.682], [6.882, 4.979, 10.445], [5.453, 10.343, 10.532], [0.398, 6.431, 8.192], [9.341, 2.633, 6.164], [8.26, 4.204, 12.741], [3.504, 3.792, 11.042], [2.081, 8.043, 5.468], [0.166, 2.857, 7.066], [4.703, 9.292, 6.058], [2.881, 4.565, 9.738], [6.062, 10.117, 6.57], [10.09, 9.16, 5.159], [8.287, 7.017, 9.742], [6.029, 2.026, 8.686], [3.065, 6.957, 11.633], [9.2, 10.286, 5.934], [0.81, 9.558, 9.456], [1.523, 3.761, 9.295], [0.272, 9.878, 10.958], [9.614, 5.577, 7.596], [9.928, 0.764, 11.185], [4.28, 4.396, 12.392], [9.69, 2.592, 9.442], [6.267, 6.156, 8.125], [1.861, 7.083, 12.64], [4.55, 5.86, 6.215], [1.322, 9.833, 12.135], [10.116, 6.56, 5.228], [7.469, 5.895, 5.909], [5.995, 3.833, 6.686], [8.076, 2.392, 7.143], [6.346, 0.52, 9.339], [6.084, 8.821, 12.512], [9.087, 5.544, 6.02], [8.822, 1.588, 10.354], [3.85, 4.76, 8.386], [9.719, 8.652, 11.248], [3.738, 8.432, 11.292], [5.863, 7.577, 10.19], [9.567, 7.14, 10.697], [6.465, 2.39, 7.168], [7.681, 2.448, 11.097], [0.286, 6.629, 9.761], [8.62, 5.692, 13.251], [4.803, 2.27, 18.079], [8.25, 0.808, 19.351], [4.655, 0.628, 21.55], [8.147, 1.89, 23.129], [9.87, 7.934, 16.233], [2.966, 3.211, 18.09], [0.036, 6.083, 16.368], [6.393, 3.041, 23.558], [2.905, 4.628, 19.782], [8.287, 6.098, 19.348], [9.893, 4.475, 22.027], [4.343, 7.404, 17.688], [4.654, 5.878, 21.545], [9.9, 0.599, 23.504], [1.143, 0.633, 21.546], [4.649, 7.137, 23.126], [8.892, 5.205, 17.575], [7.947, 7.804, 18.423], [9.902, 8.29, 23.556], [8.15, 8.606, 21.743], [4.652, 8.604, 21.738], [6.396, 10.456, 19.752], [9.906, 4.688, 19.904], [4.648, 1.89, 23.129], [7.891, 2.552, 18.405], [2.814, 8.635, 18.297], [9.896, 1.958, 19.792], [4.436, 5.95, 19.165], [2.897, 1.906, 19.701], [1.144, 1.89, 23.128], [1.2, 7.427, 17.83], [1.144, 3.357, 21.737], [1.146, 7.141, 23.123], [2.846, 9.88, 19.919], [2.607, 2.258, 16.171], [0.907, 1.218, 16.309], [6.403, 0.599, 23.501], [4.646, 3.352, 21.734], [2.896, 5.848, 23.489], [9.9, 9.727, 22.03], [8.142, 5.883, 21.546], [2.895, 4.471, 22.024], [8.144, 3.356, 21.739], [1.138, 5.881, 21.543], [1.67, 6.231, 15.277], [1.013, 4.799, 17.769], [2.878, 7.201, 19.764], [9.79, 8.697, 18.137], [1.091, 2.301, 18.154], [2.897, 8.288, 23.555], [4.069, 4.843, 17.466], [4.526, 0.707, 19.323], [6.356, 5.358, 19.559], [6.397, 5.848, 23.502], [10.02, 7.223, 19.649], [6.397, 8.289, 23.56], [1.154, 6.04, 19.449], [6.402, 9.723, 22.032], [8.155, 0.632, 21.548], [1.103, 0.83, 19.541], [9.795, 3.353, 18.225], [6.395, 4.474, 22.029], [9.936, 9.924, 19.902], [9.894, 3.042, 23.556], [2.897, 0.598, 23.497], [8.148, 7.138, 23.13], [2.896, 3.039, 23.554], [4.049, 10.145, 17.683], [8.815, 10.429, 17.638], [1.149, 8.607, 21.732], [9.893, 5.849, 23.499], [2.9, 9.723, 22.03], [5.62, 7.66, 14.825], [0.169, 8.41, 13.888], [0.519, 10.49, 14.841], [6.642, 3.761, 16.812], [6.414, 8.998, 16.913], [3.955, 6.069, 15.389], [4.315, 6.032, 12.249], [1.136, 4.094, 13.644], [8.293, 0.692, 14.976], [1.16, 10.139, 17.782], [3.145, 0.718, 12.474], [7.215, 6.473, 13.184], [4.69, 1.201, 15.683], [9.957, 2.562, 16.271]]}, "run_times": ["melt and quench of 2 cells with the learned potential PET-MAD, 64 runs (158 atoms): 2,806 to 4,915 s each on 4 vCPUs (AMD EPYC, Intel Xeon).", "r²SCAN relaxation, 125 runs (158 atoms): 82 to 870 s each on 16 vCPUs (AMD EPYC, Intel Xeon).", "HSE06 single point, 4 runs (158 atoms): 416 to 994 s each on 16 vCPUs (AMD EPYC, Intel Xeon)."]}